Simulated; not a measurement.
{"formula": "HoPt3", "space_group": "Pm-3m", "property": "relaxed structure and ground state", "method": {"name": "OFR2", "program": "VASP 6.6.1", "in_general": "The crystal is relaxed with density functional theory in VASP, a plane-wave PAW code, using OFR2, a meta-GGA functional that takes the density's Laplacian in place of the orbitals' kinetic energy, with spin. DFT starts from a learned potential's guess (PET-MAD or PET-OMat) where that lies near the starting structure, and from the starting structure too where the guess goes far. A few collinear magnetic orders are tried wherever a moment survives, and the relaxation keeps the starting symmetry unless such an order lowers it. All this is at 0 K, for perfectly ordered crystals, without zero-point energy, spin–orbit coupling, a Hubbard U or long-range dispersion forces. VASP gives the energies, forces and stresses, and our own optimiser moves the atoms and the cell, with the stress corrected for the finite cutoff. In our tests 14 of 17 magnets with up to four atoms gave a result, for 4 to 38 core-hours each, and most larger ones hadn't after three hours on 16 CPUs. Its stress missed its energy's slope by enough to move the volumes of elemental H, Mn and Fe by 4 to 5%, and its forces on Zr were noisy by up to 0.08 eV/Å. Two elements that it doesn't take here converged in it to energies that seem too low by over 0.1 eV per atom, and a compound could do the same.", "caveats": ["Holding 4f in the core can leave false steps in formation energy against La and Lu, which keep it in the valence. We haven't measured them in OFR2. A frozen 4f shell overstates the lanthanides' contraction. In our r²SCAN tests against measured cells, insulators' volumes were typically 2% too large with Pr or Nd and 1 to 2% too small with Dy to Tm, against 0.5% too large with Y, La or Lu.", "In our tests this functional took one or more elements, which it isn't run on, to energies that seem too low by over 0.1 eV per atom. A compound could do the same.", "Our PAW files hold the 4f electrons of Ho in the core, as those of a trivalent ion, so its 4f moments and levels are left out unless a method treats that shell by name."]}, "notes": ["Ho is calculated as trivalent, with its 4f electrons held in the core, so their moment and levels are left out.", "Holding 4f in the core can leave false steps in formation energy against La and Lu, which keep it in the valence. We haven't measured them in OFR2. A frozen 4f shell overstates the lanthanides' contraction. In our r²SCAN tests against measured cells, insulators' volumes were typically 2% too large with Pr or Nd and 1 to 2% too small with Dy to Tm, against 0.5% too large with Y, La or Lu."], "structure": {"cell": {"a": 4.056}, "sites": [["Ho", "1a", 0, 0, 0], ["Pt", "3c", 0, 0.5, 0.5]], "relaxed_in": "OFR2", "starting_structure": "a measured one from the Crystallography Open Database", "before_relaxation": {"space_group": "Pm-3m", "cell": {"a": 4.058}, "sites": [["Ho", "1a", 0, 0, 0], ["Pt", "3c", 0, 0.5, 0.5]]}}, "values": {"volume_Å3_per_atom": 16.68, "density_g_per_cm3": 18.67, "formation_energy_eV_per_atom": -1.09, "band_gap_eV": 0.0, "magnetic_order_without_4f_moments": "none"}, "measured": ["Measured at an unlisted temperature: a = 4.058 Å (Moriarty et al., Acta Crystallographica 19, 285, 1965; COD 2310228). The relaxed volume is 0.1% smaller."], "notes_on_the_results": {"notes": ["Relaxed HoPt₃: space group Pm-3m, 4 atoms in the primitive cell, 16.68 Å³ per atom, 18.67 g/cm³", "Neighbours: Ho has 12 Pt at 2.87 Å [cuboctahedron]. Pt has 4 Ho at 2.87 Å and 8 Pt at 2.87 Å [cuboctahedron].", "Formation energy: −1.090 eV per atom, from hcp Ho (space group P6_3/mmc) and fcc Pt (space group Fm-3m).", "Magnetism: no moments. No lower state came from starting with parallel spins. Ho's 4f moment is left out, since its 4f electrons are held in the core.", "Band gap (OFR2): none, so it is a metal. The density of states at the Fermi level, averaged over about 0.1 eV, is 0.75 per eV per atom."]}, "run_times": {"this_calculation": ["VASP, OFR2 single point, 3 runs (4 atoms, light settings): from 43 s (500 k-points) to 49 s (500 k-points, spin-polarised) on 4 vCPUs, summing to 2.3 min.", "The learned potential PET-OMat, finite-difference Hessian to precondition DFT's relaxation, 2 runs (4 atoms): 7 to 9 s each on 4 vCPUs (AMD EPYC).", "VASP, OFR2 relaxation (4 atoms, 250 k-points, 3 steps): 1.8 min on 4 vCPUs (AMD EPYC).", "VASP, OFR2 relaxation (4 atoms, 13×13×13 k-mesh, 3 steps): 2.6 min on 16 vCPUs (AMD EPYC).", "VASP, OFR2 single point with band energies (4 atoms, 686 k-points, bands at 78 k-points): 58 s on 4 vCPUs (Intel Xeon).", "Together these used 63 vCPU-minutes."]}}